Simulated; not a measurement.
{"formula": "SrMnCuAs2", "space_group": "I-4m2", "property": "orbital make-up of the electronic states", "method": {"name": "r²SCAN, with Löwdin's projections of the states", "program": "our DFT code", "known_error": "In our tests on 61 crystals, our DFT code and VASP agreed within 0.05 eV on a centre and 1 point on a share nine times in ten, but another choice of orbitals often changes a share by 10 to 60% of itself, and typically moves a centre by 0.1 eV, or by 0.3 for an early metal's d and 0.7 for a metal's p."}, "notes": ["Our DFT code projects the states on free atoms' orbitals, made orthogonal by Löwdin's method, and our own script averages over energy, so counts and shares are approximate.", "A shell's centre is the mean energy of the middle 80% of its filled states, over all its element's atoms, and its marks are the means around their 10% and 90% points. Its count includes its share of the bonds, so a formally empty shell has one too.", "Energies are from the Fermi level, and states are counted down to −12 eV, or −17 for As 4s and As 4p. A shell may have gaps between its marks, so its centre is a mean and needn't be a level. Weight in a distant band can pull a mark far out, and the centre too.", "Densities of states are of both spins, and are converged to about 5%, except beside narrow peaks and in dips. Those at the Fermi level are averaged over about 0.1 eV, so beside a steep edge they take in its tail.", "The rest of the states lies in shells that aren't named, such as most elements' outer s, or in no orbital, as between the atoms. Most metals' empty p shells aren't projected on, so their neighbours' counts and shares take in part of that weight.", "The empty d shell of Sr is projected on for the shares, and not for the counts.", "The d shell of Sr is wide enough to take in part of the neighbours' states, so its weight at the Fermi level can be too high.", "The remaining notes are on the crystal's structure and ground state.", "r²SCAN can give a metal moments that are too large, or that the real one lacks, and can choose the wrong order."], "structure": {"cell": {"a": 4.058, "c": 12.503}, "sites": [["Sr", "2a", 0, 0, 0], ["Mn", "2c", 0, 0.5, 0.25], ["Cu", "2d", 0, 0.5, 0.75], ["As", "4e", 0, 0, 0.365]], "relaxed_in": "r²SCAN", "starting_structure": "a calculated one from the Alexandria database"}, "values": {"filled_shells": {"Mn 3d": {"electrons_per_atom": 5.5, "centre_eV": -3.31, "lower_mark_eV": -4.8, "upper_mark_eV": -1.3}, "Cu 3d": {"electrons_per_atom": 9.7, "centre_eV": -3.08, "lower_mark_eV": -4.2, "upper_mark_eV": -1.7}, "As 4s": {"electrons_per_atom": 1.8, "centre_eV": -11.24, "lower_mark_eV": -11.9, "upper_mark_eV": -6.9}, "As 4p": {"electrons_per_atom": 4.4, "centre_eV": -3.17, "lower_mark_eV": -5.2, "upper_mark_eV": -0.8}}, "states_at_the_fermi_level_per_eV_per_atom": 0.22, "mean_states_per_eV_per_atom_in_ranges_from_the_fermi_level": {"−1.5 to 0 eV": 0.5, "−0.3 to 0 eV": 0.23, "0 to 0.3 eV": 0.22, "0 to 1.5 eV": 0.39}, "shares_at_the_fermi_level_percent": {"As 4p": 57, "Mn 3d": 13, "Sr 4d": 11, "Cu 3d": 9, "As 4s": 2, "the rest": 8}, "states_at_the_fermi_level_per_eV_per_atom_of_its_element": {"Sr 4d": 0.13, "Mn 3d": 0.14, "Cu 3d": 0.1, "As 4s": 0.012, "As 4p": 0.32}}, "ground_state": {"method": "r²SCAN", "program": "our DFT code", "energy_above_hull_meV_per_atom": 13, "magnetic_order": "ferromagnetic"}, "notes_on_the_results": {"notes": ["Within 1.5 eV of the Fermi level the density of states, per eV and atom and averaged over about 0.1 eV, is highest (0.76) at −1.10 eV. Within 1.5 eV of the Fermi level it is lowest (0.21) at +0.30 eV."]}, "run_times": {"this_property": ["Our DFT code, r²SCAN single point with density of states, 2 runs (5 atoms, 9×9×9 k-mesh, 17×17×17 k-mesh for the density of states, spin-polarised): 42 to 45 s each on 16 vCPUs (AMD EPYC).", "Of these, the runs added for the analysis of the shells (methods run: r²SCAN) used 12 vCPU-minutes.", "Of these, the runs added for the analysis of the Fermi level (methods run: r²SCAN) used 11 vCPU-minutes.", "A calculation may also rest on runs that weren't added for it."]}}